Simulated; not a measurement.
{"formula": "MnSc2VO6", "space_group": "P1", "property": "Bader charges", "method": {"name": "r²SCAN+U (U = 1.7 eV on Mn and 1 eV on V), with Bader's analysis of the density", "program": "our DFT code", "known_error": "In our tests on over 100 crystals, our DFT code's and VASP's mean charges of an element differed by 0.01 e in the median, and by about 0.3 e at most, in perchlorates, where our DFT code's match a calculation with all the electrons."}, "notes": ["Sites are numbered by element in the order of the structure's list, and are given only where an element's atoms differ by 0.05 e or more.", "A Bader charge is not an oxidation state: in a salt it's usually smaller, and in an alloy it also counts how the atoms share the space.", "Our own script averages the atoms' charges, and gives any maximum of the density on a bond between two like atoms of a non-metal or metalloid to those atoms.", "The remaining notes are on the crystal's structure and ground state.", "In our tests on oxides, the gap in r²SCAN with a U missed measured ones by 0.5 eV on average, and was about as often too wide as too narrow.", "r²SCAN+U can choose the wrong magnetic order, or give one to a crystal that really has none."], "structure": {"cell": {"a": 5.204, "b": 5.241, "c": 5.567, "alpha": 61.95, "beta": 62.65, "gamma": 60.47}, "sites": [["Mn", "1a", 0, 0, 0], ["Sc", "1a", 0.2139, 0.2097, 0.3533], ["Sc", "1a", 0.7119, 0.7239, 0.8461], ["V", "1a", 0.5074, 0.5161, 0.4639], ["O", "1a", 0.1297, 0.788, 0.6538], ["O", "1a", 0.3194, 0.6021, 0.1805], ["O", "1a", 0.4046, 0.1402, 0.659], ["O", "1a", 0.5982, 0.9034, 0.1695], ["O", "1a", 0.7659, 0.4277, 0.6476], ["O", "1a", 0.8923, 0.3235, 0.1731]], "relaxed_in": "r²SCAN+U (U = 1.7 eV on Mn and 1 eV on V)", "starting_structure": "a calculated one from the Alexandria database"}, "values": {"mean_charges_e": {"Mn": 1.55, "Sc": 2.1, "V": 2.18, "O": -1.32}, "charges_of_unlike_sites_e": {"O1": -1.32, "O2": -1.33, "O3": -1.34, "O4": -1.34, "O5": -1.26, "O6": -1.34}, "mean_basin_volumes_Å3": {"Mn": 9.9, "Sc": 8.5, "V": 7.1, "O": 12.9}}, "ground_state": {"method": "r²SCAN+U", "program": "our DFT code", "energy_above_hull_meV_per_atom": 46, "magnetic_order": "antiferromagnetic"}, "run_times": {"this_property": ["Our DFT code, r²SCAN+U single point with Bader charges (20 atoms, 192 k-points, spin-polarised): 92 s on 16 vCPUs (AMD EPYC)."]}}